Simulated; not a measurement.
{"formula": "Cu7Ge", "space_group": "Fm-3m", "property": "electron–phonon coupling and superconductivity", "method": {"name": "Harmonic phonons and their coupling to the electrons by linear response in r²SCAN, without spin–orbit coupling, and then the isotropic Eliashberg equations, with an assumed μ* of 0.13, the conventional value (arXiv:cond-mat/9604124), which we take at the phonons' root mean square energy", "program": "dft", "known_error": "In our tests on 39 superconductors it gave 0.3 to 5.5 times the measured transition temperature, and typically 1.3 times, on 20 its λ was typically 1.5 times the value inferred from experiment, and a few metals that hardly superconduct, or don't, got transitions of up to 12 K."}, "notes": ["The mesh of phonons stands for a supercell 13 Å wide. The electrons' smearing of 0.4 eV, with which the phonons were calculated, can hide a weak charge-density wave. For the sums over the Fermi surface, the phonons and their coupling were interpolated onto a much denser mesh.", "A transition temperature of zero means that none was found down to 0.1 K."], "values": {"electron_phonon_coupling_lambda": 0.21, "lambda_by_the_element_that_moves": {"Cu": 0.18, "Ge": 0.03}, "three_lowest_branches_share_of_lambda_percent": 25, "most_strongly_coupled_share_of_the_zone_that_gives_half_of_lambda_percent": 45, "superconducting_temperature_K": 0.0, "superconducting_temperature_at_other_mu_star_K": {"0.10": 0, "0.16": 0}, "superconducting_temperature_anisotropic_K": 0.0, "sommerfeld_coefficient_with_phonon_enhancement_mJ_per_K2_per_mol_of_formula_units": 5.2, "states_of_both_spins_at_fermi_level_per_eV_per_atom": 0.23, "plasma_energy_eV": 6.3, "root_mean_square_fermi_speed_1e6_m_per_s": 0.88, "coupling_weighted_logarithmic_mean_phonon_energy_meV": 16, "coupling_weighted_root_mean_square_phonon_energy_meV": 18, "lambda_times_mean_square_phonon_energy_meV2": 67, "phonon_energy_below_which_half_of_lambda_lies_meV": 16, "highest_phonon_energy_meV": 31}, "structure": {"cell": {"a": 7.241}, "sites": [["Cu", "4a", 0, 0, 0], ["Cu", "24d", 0, 0.25, 0.25], ["Ge", "4b", 0.5, 0.5, 0.5]], "relaxed_in": "r²SCAN", "starting_structure": "a calculated one from the Alexandria database"}, "ground_state": {"method": "r²SCAN", "program": "dft", "energy_above_hull_meV_per_atom": 11, "magnetic_order": "none"}, "notes_on_the_results": {"notes": ["With an eighth of the points on the mesh for the Fermi surface, λ comes out 2% lower. The full mesh's density of states is within 3% of the converged one. The phonons' own mesh wasn't refined. At q = (0.5, 0.5, 0.5) in the reciprocal axes of the cell that is given, where a distortion would double the primitive cell, the phonons are merely interpolated, so an instability there could be missed."]}, "run_times": {"this_property": ["r²SCAN single point, 2 runs (8 atoms): 5 s (5×5×5 k-mesh) and 10 s (1,024 k-points) on 4 vCPUs (Intel Xeon).", "r²SCAN relaxation (8 atoms, 432 k-points, 2 steps): 9 s on 4 vCPUs (Intel Xeon).", "r²SCAN DFPT electron–phonon coupling with its ground state, Boltzmann resistivity and Eliashberg equations (8 atoms, 432 k-points, 16-point q-mesh, 8,192-point fine k- and q-mesh): 21 min on 60 vCPUs (Intel Xeon).", "Together these used 21 vCPU-hours."]}}